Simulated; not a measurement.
{"formula": "Sr10Mg2Fe3Mo5O30", "space_group": "P-1", "property": "effective masses", "method": {"name": "r²SCAN+U without spin–orbit coupling or phonons, as the bare bands' conductivity masses, averaged over each edge's carriers at 300 K", "program": "The DFT code and BoltzTraP2 26.3.1"}, "notes": ["A carrier's mass is the harmonic mean over directions.", "The distance to the next band is the least at one k-point, among the states within 0.1 eV of the edge.", "The moments are held in their order, which a real crystal may have lost at 300 K. Another order, even of nearly the same energy, can halve or double a heavy mass.", "Values are capped at 50 mₑ. A heavier mass is only rough, and the interpolation's noise can make it far too light.", "The calculated cell is nearly 10 copies of a smaller one. That folds the bands, so the next band can be the same one, brought from another wavevector.", "These masses can depend strongly on the U, and with the same U two codes differed by a quarter in one of our tests. Real carriers in such a crystal may hop as small polarons, which are left out.", "The remaining notes are on the crystal's structure and ground state.", "The crystal's structure is within 0.1 Å of space group C2/m.", "The gap in r²SCAN+U may be too narrow, but a U on Mo or W can also open a gap in a crystal that is really a metal.", "r²SCAN+U can choose the wrong magnetic order, or give one to a crystal that really has none."], "caution": "Some of these results are doubtful; see the notes after them.", "structure": {"cell": {"a": 8.002, "b": 9.656, "c": 9.638, "alpha": 79.91, "beta": 65.49, "gamma": 65.61}, "sites": [["Sr", "2i", 0.0497, 0.0961, 0.3036], ["Sr", "2i", 0.1495, 0.298, 0.8979], ["Sr", "2i", 0.247, 0.5007, 0.4994], ["Sr", "2i", 0.3457, 0.703, 0.1032], ["Sr", "2i", 0.451, 0.9022, 0.6968], ["Mg", "2i", 0.2022, 0.3978, 0.1979], ["Fe", "1a", 0, 0, 0], ["Fe", "2i", 0.3999, 0.8046, 0.3998], ["Mo", "1d", 0.5, 0, 0], ["Mo", "2i", 0.0975, 0.2054, 0.5999], ["Mo", "2i", 0.3007, 0.5988, 0.7999], ["O", "2i", 0.0567, 0.6144, 0.2717], ["O", "2i", 0.0573, 0.6035, 0.8043], ["O", "2i", 0.0767, 0.0766, 0.7801], ["O", "2i", 0.1276, 0.32, 0.419], ["O", "2i", 0.1539, 0.795, 0.396], ["O", "2i", 0.1471, 0.7817, 0.9259], ["O", "2i", 0.255, 1.0133, 0.4737], ["O", "2i", 0.247, -0.0015, 0.0046], ["O", "2i", 0.2783, 0.4737, 0.9753], ["O", "2i", 0.3229, 0.7267, 0.6201], ["O", "2i", 0.3482, 0.2075, 0.5963], ["O", "2i", 0.3513, 0.1753, 0.1239], ["O", "2i", 0.4518, 0.4255, 0.6709], ["O", "2i", 0.4636, 0.3938, 0.2015], ["O", "2i", 0.4791, 0.8668, 0.1847]], "relaxed_in": "r²SCAN+U (U = 2.5 eV on Fe and 2.7 eV on Mo)", "starting_structure": "a calculated one from the Materials Project"}, "values": {"electron_mass_mₑ": 3.7, "electron_masses_by_direction_mₑ": {"along [01−1]": 1.3, "at 28° from the normal to the bc plane": 38, "at 9° from [111]": "over 50"}, "electron_density_of_states_mass_mₑ": 5.3, "effective_density_of_conduction_states_at_300_K_per_cm3": 3e+20, "distance_to_the_next_conduction_band_of_its_spin_eV": 0.14, "hole_mass_mₑ": 38, "hole_masses_by_direction_mₑ": {"at 2° from [1−10]": 13, "at 18° from [10−1]": "over 50", "at 11° from [111]": "over 50"}, "hole_density_of_states_mass_mₑ": 10, "effective_density_of_valence_states_at_300_K_per_cm3": 7.9e+20, "distance_to_the_next_valence_band_of_its_spin_eV": 0.32}, "ground_state": {"method": "r²SCAN+U", "program": "dft", "energy_above_hull_meV_per_atom": 5, "magnetic_order": "antiferromagnetic"}, "notes_on_the_results": {"notes": ["Electrons: 1.26 mₑ along [01−1], 37.5 at 28° from the normal to the bc plane and 970 at 9° from [111], with a harmonic mean of 3.66. Their density-of-states mass, with all bands and valleys, is 5.28 mₑ. At the edge's own wavevector, the next band of its spin lies 0.27 eV higher. Among the states within 0.1 eV of the edge, that vertical distance falls to about 0.14 eV.", "Holes: 13.4 mₑ at 2° from [1−10], 410 at 18° from [10−1] and 1000 at 11° from [111], with a harmonic mean of 38.4. Their density-of-states mass, with all bands and valleys, is 9.97 mₑ. At the edge's own wavevector, the next band of its spin lies 0.38 eV lower. Among the states within 0.1 eV of the edge, that vertical distance falls to about 0.32 eV.", "The real crystal may be a metal, without these band edges.", "The remaining notes are on the crystal's structure and ground state.", "The crystal's relaxation moved far from the starting structure.", "In its magnetic order, a distortion shifts atoms by up to 0.02 Å, which is averaged out in the structure that is given."], "on_the_method": {"known_error": "We have no test on magnets or on bands as narrow as its electrons' and holes', whose masses depend strongly on the functional and the U, and whose real carriers often hop as small polarons."}}, "run_times": {"this_property": ["r²SCAN+U single point (100 atoms, 40 k-points, spin-polarised): 1.8 h on 32 vCPUs (Intel Xeon).", "r²SCAN+U single point with band energies, 7 runs (100 atoms, 40 k-points, spin-polarised): from 13 min (bands at 31 k-points) to 56 min (bands at 160 k-points) on 16 vCPUs (Intel Xeon), summing to 4.3 h.", "BoltzTraP2, band interpolation and Boltzmann transport (100 atoms, 20 bands, 199 irreducible k-points): 5 s on 4 vCPUs (AMD EPYC).", "Together these used 127 vCPU-hours."]}}